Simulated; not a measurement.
{"formula": "NiPt2O6", "space_group": "P-31m", "property": "relaxed structure and formation energy", "method": {"name": "r²SCAN", "program": "our DFT code", "known_error": "On oxides and halides in our tests, it missed measured formation enthalpies by 0.07 eV per atom and volumes by 1% on average. Its competing phases and elements may have used any of our builds. Put on one zero, their energies agreed within 0.13 meV per atom in nine of ten, but about one magnetic run in fifty ended in another state."}, "notes": ["A learned potential took the relaxation's first steps, and DFT finished it. No distortion of lower symmetry was looked for, except any that an order of spins or orbitals brings, so the crystal may be unstable against one.", "The values with spin–orbit coupling rest on a further run, with no atom moved and the spins started along c. All the others leave it out. In our tests on six compounds, our DFT code and VASP differed by 0.01 eV per atom on average in the coupling's effect on the formation energy.", "The hull is built from a list of measured and predicted phases of these elements, in the same method. Most of those were relaxed by a learned potential and then loosely by DFT, which in a few left the potential's cell as it was.", "In our tests the cohesive energies of 22 transition metals missed by 0.4 eV per atom on average, and a compound carries its elements' errors in proportion.", "The states at the Fermi level are averaged over about 0.1 eV.", "The formation energy is relative to ferromagnetic fcc Ni, fcc Pt and O₂ molecules.", "Our list of phases has no other structure of this formula, so none was compared.", "Without a U, r²SCAN can turn an insulating oxide or halide with moments into a metal.", "r²SCAN can give a metal moments that are too large, or that the real one lacks, and can choose the wrong order."], "caution": "Some of these results are doubtful; see the notes after them.", "structure": {"cell": {"a": 5.123, "c": 4.172}, "sites": [["Ni", "1a", 0, 0, 0], ["Pt", "2d", "1/3", "2/3", 0.5], ["O", "6k", 0.3435, 0, 0.2492]], "relaxed_in": "r²SCAN", "before_relaxation": {"source": "a calculated one from the Alexandria database", "space_group": "P-31m", "cell": {"a": 5.207, "c": 4.284}, "sites": [["Ni", "1a", 0, 0, 0], ["Pt", "2d", "1/3", "2/3", 0.5], ["O", "6k", 0.3471, 0, 0.2516]]}}, "values": {"formation_energy_eV_per_atom": -0.601, "energy_above_hull_meV_per_atom": 114, "cohesive_energy_eV_per_atom": 4.27, "band_gap_eV": 0.0, "states_at_fermi_level_per_eV_per_atom": 0.5, "unenhanced_sommerfeld_coefficient_mJ_per_K2_per_mol_of_atoms": 1.18, "density_g_per_cm3": 9.54, "volume_Å3_per_atom": 10.54, "magnetic_order": "ferromagnetic", "kind_of_order_is_decided_in_this_method": true, "net_moment_μB_per_formula_unit": 4.0, "formation_energy_with_spin_orbit_eV_per_atom": -0.625, "band_gap_with_spin_orbit_eV": 0.0, "states_at_fermi_level_with_spin_orbit_per_eV_per_atom": 0.54, "dimensions_of_bonding": 3, "is_polar": false, "nearest_neighbours_Å": {"Pt–O": 1.98, "Ni–O": 2.04}, "neighbours": {"Ni": "6 O at 2.04 Å [NiO₆ octahedron, angles 84 to 96°]", "Pt": "6 O at 1.98 Å [PtO₆ octahedron, angles 83 to 95°]", "O": "2 Pt at 1.98 Å and 1 Ni at 2.04 Å"}, "shortest_distances_of_other_pairs_Å": {"Pt–Pt": 2.96, "Ni–Pt": 3.62}, "lowest_mixture_of_other_formulas": [{"formula": "PtO2", "space_group": "Pnnm", "share_of_atoms": 0.667, "formation_energy_eV_per_atom": -0.625, "structure_is_from": "the Materials Project"}, {"formula": "Ni2O3", "space_group": "R-3c", "share_of_atoms": 0.278, "formation_energy_eV_per_atom": -1.069, "structure_is_by_analogy": true}, {"formula": "O2", "space_group": "C2/m", "share_of_atoms": 0.056, "formation_energy_eV_per_atom": -0.028, "structure_is_from": "the Materials Project"}], "energy_above_that_mixture_meV_per_atom": 114}, "notes_on_the_results": {"notes": ["Through its 6 O, Ni shares corners with 12 Pt. Through its 6 O, Pt shares edges with 3 Pt, and corners with 6 Ni.", "The Ni ions lie on a symmetry axis and, by a rough count from the net moment, may have their d level partly filled. Uniform strains that split it led to no clearly lower state, but no run started from a Jahn–Teller distortion that alternates from ion to ion. So r²SCAN could have missed a gap that needs such a distortion, or an order of the orbitals or charges."]}, "run_times": {"relaxation_and_ground_state": ["The learned potential PET-OMat, first guess at the structure, which DFT may not use (9 atoms): 16 s on 4 vCPUs (AMD EPYC).", "Our DFT code, r²SCAN single point, 12 runs (9 atoms): from 7 s (324 k-points, light settings) to 22 s (252 k-points, spin-polarised, light settings) on 4 vCPUs (AMD EPYC), summing to 2.8 min.", "Our DFT code, r²SCAN single point, 9 runs (spin-polarised): from 7 s (18 atoms, 196 k-points, light settings) to 17 s (18 atoms, 162 k-points, light settings) on 16 vCPUs (AMD EPYC), summing to 1.7 min.", "Our DFT code, r²SCAN relaxation, 2 runs (spin-polarised): 16 s (9 atoms, 576 k-points, 6 steps) and 18 s (18 atoms, 320 k-points, 5 steps) on 16 vCPUs (AMD EPYC).", "Our DFT code, r²SCAN single point with band energies, 3 runs (9 atoms, 1,200 k-points, spin-polarised): from 11 s (bands at 54 k-points) to 15 s (bands at 301 k-points) on 16 vCPUs (AMD EPYC), summing to 40 s.", "Our DFT code, r²SCAN single point with density of states (9 atoms, 252 k-points, 2,016-point k-mesh for the density of states, spin-polarised): 9 s on 16 vCPUs (AMD EPYC).", "Our DFT code, r²SCAN+SOC single point with density of states (9 atoms, 252 k-points, 2,016-point k-mesh for the density of states): 20 s on 16 vCPUs (AMD EPYC).", "Together these used 66 vCPU-minutes."]}}